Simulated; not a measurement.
{"formula": "BaPt2CuGa4", "space_group": "R-3m", "property": "Bader charges", "method": {"name": "r²SCAN, with Bader's analysis of the density", "program": "our DFT code", "known_error": "In our tests on over 100 crystals, our DFT code's and VASP's mean charges of an element differed by 0.01 e in the median, and by about 0.3 e at most, in perchlorates, where our DFT code's match a calculation with all the electrons."}, "notes": ["Sites are numbered by element in the order of the structure's list, and are given only where an element's atoms differ by 0.05 e or more.", "A Bader charge is not an oxidation state: in a salt it's usually smaller, and in an alloy it also counts how the atoms share the space.", "Our own script averages the atoms' charges, and gives any maximum of the density on a bond between two like atoms of a non-metal or metalloid to those atoms.", "Electrons between the atoms, as in an electride, count as an atom's unless the density has a maximum there.", "The values leave out spin–orbit coupling."], "structure": {"cell": {"a": 4.295, "c": 28.919}, "sites": [["Ba", "3a", 0, 0, 0], ["Pt", "6c", 0, 0, 0.2251], ["Cu", "3b", 0, 0, 0.5], ["Ga", "6c", 0, 0, 0.1334], ["Ga", "6c", 0, 0, 0.4112]], "relaxed_in": "r²SCAN", "starting_structure": "a calculated one from the Alexandria database"}, "values": {"mean_charges_e": {"Ba": 1.22, "Pt": -1.32, "Cu": 0.09, "Ga": 0.33}, "charges_of_unlike_sites_e": {"Ga1": 0.61, "Ga2": 0.05}, "mean_basin_volumes_Å3": {"Ba": 28.7, "Pt": 24.3, "Cu": 11.9, "Ga": 16.2}}, "ground_state": {"method": "r²SCAN", "program": "our DFT code", "energy_above_hull_meV_per_atom": 100, "magnetic_order": "none"}, "run_times": {"this_property": ["Our DFT code, r²SCAN single point with Bader charges (8 atoms, 722 k-points): 81 s on 4 vCPUs (Intel Xeon)."]}}